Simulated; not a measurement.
{"formula": "Eu2Rh5B4", "space_group": "Fmmm", "property": "magnetic ground state among collinear orders", "method": {"name": "r²SCAN", "program": "dft", "known_error": "On compounds whose moments are Eu's in our tests, it told rightly whether a magnet has a net moment or is an antiferromagnet in 40 of 65, gave a net moment to 25 of the 51 antiferromagnets, and gave moments to all 6 that have no magnetic order. Its competing phases and elements may have used one too. Put on one zero, their energies agreed within 0.13 meV per atom in nine of ten, but about one magnetic run in fifty ended in another state."}, "notes": ["The moments are spins alone, and a site's is that within a sphere whose radius is about 0.4 of its atom's shortest bond.", "A label such as Rh1 counts that element's sites, in the structure's order.", "The polarisation is averaged over about 0.1 eV.", "Eu's filled 4f levels lie too high, and can add states of one spin at the Fermi level, so the polarisation may be far too large.", "r²SCAN puts Eu's filled 4f levels too high, which narrows the gap of a compound of divalent Eu or closes it, and its volume can be 5% too small. It also binds trivalent Eu too weakly, by about 0.6 eV for each Eu atom beyond its usual error, in our test against measurement.", "r²SCAN can choose the wrong magnetic order in a metal."], "caution": "Some of these results are doubtful; see the notes after them.", "structure": {"cell": {"a": 5.496, "b": 9.929, "c": 11.241}, "sites": [["Eu", "8i", 0, 0, 0.3575], ["Rh", "4a", 0, 0, 0], ["Rh", "8e", 0.25, 0.25, 0], ["Rh", "8f", 0.25, 0.25, 0.25], ["B", "16m", 0, 0.1618, 0.1296]], "relaxed_in": "r²SCAN", "starting_structure": "a measured one from the Crystallography Open Database"}, "values": {"magnetic_order": "ferromagnetic", "kind_of_order_is_decided_in_this_method": true, "net_moment_μB_per_formula_unit": 13.34, "magnetisation_T": 1.01, "site_moments_μB": {"Eu": 6.69, "Rh1": -0.05, "Rh2": -0.09}, "spin_polarisation_at_fermi_level_percent": 72, "list_of_orders": [{"order": "parallel spins", "energy_meV_per_magnetic_atom": 0}, {"order": "spins opposed in none of the Eu–Eu pairs at 3.20 Å, all at 3.66 Å and all at 5.52 Å", "energy_meV_per_magnetic_atom": 13.1}, {"order": "spins opposed in none of the Eu–Eu pairs at 3.20 Å, half at 3.66 Å and none at 5.52 Å", "energy_meV_per_magnetic_atom": 13.8}, {"order": "spins opposed in none of the Eu–Eu pairs at 3.20 Å, all at 3.66 Å and none at 5.52 Å", "energy_meV_per_magnetic_atom": 15.3}, {"order": "spins opposed in all of the Eu–Eu pairs at 3.20 Å, none at 3.66 Å and none at 5.52 Å", "energy_meV_per_magnetic_atom": 26}]}, "ground_state": {"method": "r²SCAN", "program": "dft", "energy_above_hull_meV_per_atom": 0}, "notes_on_the_results": {"notes": ["By their coarse meshes of k-points, the list's energies can be several meV off.", "This is the lowest state found from 11 collinear starts. The list's distances and energies, per Eu, are from rougher runs with fewer k-points, on the structure relaxed from parallel spins. With the two compared states relaxed and with the full k-points, the best other state lies 12.8 meV per Eu higher. The list leaves out further states, from +17.0 up."]}}